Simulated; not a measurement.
{"formula": "EuPd2Si2", "space_group": "I4/mmm", "property": "relaxed structure and ground state", "method": {"name": "LAK", "program": "VASP 6.6.1", "in_general": "The crystal is relaxed with density functional theory in VASP, a plane-wave PAW code, using LAK, a meta-GGA functional, with spin. DFT starts from a learned potential's guess (PET-MAD or PET-OMat) where that lies near the starting structure, and from the starting structure too where the guess goes far. A few collinear magnetic orders are tried wherever a moment survives, and the relaxation keeps the starting symmetry unless such an order lowers it. All this is at 0 K, for perfectly ordered crystals, without zero-point energy, spin–orbit coupling, a Hubbard U or long-range dispersion forces. VASP gives the energies, forces and stresses, and our own optimiser moves the atoms and the cell, with the stress corrected for the finite cutoff."}, "notes": ["Eu's 4f electrons are in the valence. Functionals often place such levels poorly, and we haven't tested LAK on them."], "structure": {"cell": {"a": 4.299, "c": 9.975}, "sites": [["Eu", "2a", 0, 0, 0], ["Pd", "4d", 0, 0.5, 0.25], ["Si", "4e", 0, 0, 0.3807]], "relaxed_in": "LAK", "starting_structure": "a calculated one from the Materials Project", "before_relaxation": {"space_group": "I4/mmm", "cell": {"a": 4.237, "c": 9.953}, "sites": [["Eu", "2a", 0, 0, 0], ["Pd", "4d", 0, 0.5, 0.25], ["Si", "4e", 0, 0, 0.3785]]}}, "values": {"volume_Å3_per_atom": 18.43, "density_g_per_cm3": 7.58, "formation_energy_eV_per_atom": -0.669, "band_gap_eV": 0.0, "magnetic_order": "antiferromagnetic", "net_spin_moment_μB_per_formula_unit": 0.0, "largest_atomic_spin_moment_μB": 6.73}, "notes_on_the_results": {"notes": ["Relaxed EuPd₂Si₂: space group I4/mmm, 5 atoms in the primitive cell, 18.43 Å³ per atom, 7.58 g/cm³", "Neighbours: Eu has 8 Si at 3.26 Å and 8 Pd at 3.29 Å [2 more Si at 3.80 Å]. Pd has 4 Si at 2.51 Å, 4 Pd at 3.04 Å and 4 Eu at 3.29 Å. Si has 1 Si at 2.38 Å, 4 Pd at 2.51 Å and 4 Eu at 3.26 Å [1 more Eu at 3.80 Å].", "Formation energy: −0.669 eV per atom, from hcp Eu (space group P6_3/mmc, ferromagnetic in LAK; LAK puts this form 55 meV per atom lower than bcc Eu), fcc Pd (space group Fm-3m, ferromagnetic in LAK, unlike the real metal) and Si (space group Fd-3m).", "Magnetism: antiferromagnetic, with no net moment. Spins are parallel out to 4.30 Å, and opposed in all of the Eu–Eu pairs at 5.84 Å and in none at 6.08 Å. The spins form alternating (001) layers, 5.0 Å apart. The moments within atomic spheres, whose radii are about 0.4 of each atom's shortest bond and so grow with it, are Eu ±6.73 μB.", "This is the lowest state found from six collinear starts. On the structure relaxed from parallel spins, rougher runs with fewer k-points give the states these energies in meV per Eu, by the share of Eu–Eu pairs that are opposed: this order (none at 4.30 Å and all at 5.88 Å), −10.9; half at 4.30 Å and half at 5.88 Å, −9.3; 1/4 at 4.30 Å and 3/4 at 5.88 Å, −8.3; all at 4.30 Å and half at 5.88 Å, −6.6; parallel, 0. With each relaxed and with the full k-points, this state lies 12.8 meV per Eu below parallel spins. The list leaves out further states, from −6.2 up.", "Band gap (LAK): none, so it is a metal. The density of states at the Fermi level, averaged over about 0.1 eV, is 0.80 per eV per atom."]}, "run_times": {"this_calculation": ["VASP, LAK single point, 6 runs (spin-polarised): from 4.5 min (5 atoms, 256 k-points, light settings) to 55 min (10 atoms, 128 k-points, light settings) on 4 vCPUs (AMD EPYC), summing to 1.7 h.", "VASP, LAK single point, 5 runs (spin-polarised): from 7.4 min (10 atoms, 128 k-points, light settings) to 2.2 h (20 atoms, 128 k-points, light settings) on 16 vCPUs, summing to 3.3 h.", "The learned potential PET-OMat, finite-difference Hessian to precondition DFT's relaxation, 5 runs: from 7 s to 16 s (both of those: 10 atoms) on 4 vCPUs, summing to 51 s.", "VASP, LAK relaxation, 4 runs (spin-polarised): from 11 min (5 atoms, 200 k-points, 9 steps) to 25 min (10 atoms, 256 k-points, 3 steps) on 16 vCPUs, summing to 73 min.", "VASP, LAK relaxation (10 atoms, 256 k-points, spin-polarised, 9 steps): 58 min on 32 vCPUs (AMD EPYC).", "VASP, LAK single point with band energies (10 atoms, 256 k-points, bands at 72 k-points, spin-polarised): 16 min on 16 vCPUs (AMD EPYC).", "Together these used 114 vCPU-hours."]}}